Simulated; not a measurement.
{"formula": "Ti3InN", "space_group": "Pm-3m", "property": "a calculation that gave no result", "of": {"calculation": "the phonons' Boltzmann equation", "settings": {"functional": "r2SCAN", "temperature": 300, "grain": 100}}, "method": {"name": "the phonons' Boltzmann equation, for the crystal as relaxed in r²SCAN", "program": "dft"}, "notes": ["The remaining notes are on the crystal's structure and ground state.", "A real form can lie above another if it is made at high pressure or temperature. DFT can also misrank two forms, as r²SCAN puts rutile above anatase, and hcp Co above bcc."], "caution": "The crystal's structure or ground state is in some doubt; see the notes after the results.", "structure": {"cell": {"a": 4.194}, "sites": [["Ti", "3c", 0, 0.5, 0.5], ["In", "1a", 0, 0, 0], ["N", "1b", 0.5, 0.5, 0.5]], "relaxed_in": "r²SCAN", "starting_structure": "a calculated one from the Materials Project"}, "ground_state": {"method": "r²SCAN", "program": "dft", "energy_above_hull_meV_per_atom": 28, "magnetic_order": "antiferromagnetic"}, "notes_on_the_results": {"notes": ["The conductivity isn't settled, since in 2 of the first 2 pairs of displaced supercells the electrons settled with other magnetic moments than the crystal's at rest. The supercells have other k-points and another smearing than the ground state, which can change a metal's moments too.", "The remaining notes are on the crystal's structure and ground state.", "The crystal lies 28 meV per atom above another structure of this formula, one from OQMD in space group Cmcm.", "DFT often gives a metal weak moments that the real one lacks, so this one's may not be real.", "In its magnetic order, a distortion strains the crystal by up to 2.8% and shifts atoms by up to 0.02 Å, which is averaged out in the structure that is given."]}, "run_times": {"this_calculation": ["Drawing of randomly displaced supercells: 1 s on 4 vCPUs (Intel Xeon).", "r²SCAN single point, with its SCF unconverged, 2 runs (50 atoms, 3×3×3 k-mesh, spin-polarised): 11 to 12 min each on 16 vCPUs (AMD EPYC).", "r²SCAN single point, 2 runs (50 atoms, 3×3×3 k-mesh, spin-polarised): 14 to 26 min each on 32 vCPUs.", "r²SCAN single point, 2 runs (30 atoms, 45 k-points, spin-polarised): 3.8 to 10 min each on 16 vCPUs (AMD EPYC).", "Together these used 31 vCPU-hours."]}}